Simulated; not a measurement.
{"formula": "SnO2", "space_group": "P4_2/mnm", "property": "point defect", "of": {"defect": "B on Sn's site"}, "method": {"name": "r²SCAN supercell at one k-point, searched from several starting structures in PBEsol, corrected for its size, and set against HSE06's band edges, with the energies of the states that are stable or nearly so from a larger supercell of 144 atoms", "program": "VASP 6.6.1, with our DFT code for the band edges and the permittivity, and pydefect 0.10.1 for the correction", "known_error": "This sort of defect wasn't checked systematically, but donors' levels deeper than 0.1 eV were 0.4 eV from measured ones on average, and anion vacancies' 0.6 eV, and localised holes were up to 0.8 eV too deep; formation energies were 0.5 eV off for Schottky and Frenkel pairs, nearly all in halides, and a like calculation of neutral oxygen vacancies was 0.8 eV off; those tests had no larger supercell."}, "notes": ["Charges from +3 to −1 were calculated, in a supercell of 72 atoms whose images lie 9.5 Å apart. There, at one mean-value k-point, away from Γ, VASP relaxed 24 defect structures with PBEsol, and then, with r²SCAN, the best at each charge that the defect held. A relaxation stops, often at its first step in the second functional, once it is predicted to gain under 4 meV more in the first or 8 meV in the second, and that gain is counted. One that runs out of steps may have up to 50 meV left. The size correction (after Kumagai and Oba) uses a static permittivity of 9.6 to 11.9 by axis.", "O₂ is taken as no richer than at 1000 K and 1 bar, and all else is at 0 K.", "The remaining notes are on the crystal's structure and ground state.", "The gap of an oxide of Zn, Cd, In or tetravalent Sn in r²SCAN is often half the real one."], "caution": "Some of these results are doubtful; see the notes after them.", "values": {"host_band_gap_eV": 2.84, "stable_charges": [3, 2, 0, -1], "transition_levels": [{"charges": "+3/+2", "above_valence_band_eV": 0.41, "below_conduction_band_eV": 2.43}, {"charges": "+2/0", "above_valence_band_eV": null, "below_conduction_band_eV": null}, {"charges": "0/-1", "above_valence_band_eV": 1.58, "below_conduction_band_eV": 1.26, "kind": "hole localised at the defect"}], "formation_energy_with_fermi_level_at_valence_band_top_eV": {"+3": 1.87, "+2": 2.28, "+1": 3.95, "0": 4.4, "-1": 5.98}, "formation_energy_with_fermi_level_in_mid_gap_eV": 4.4, "growth_for_these_energies": {"favours_the_defect": "most", "chemical_potentials_from_elements_at_0_K_eV": {"B": -4.71, "Sn": -3.41}, "in_equilibrium_with": ["O₂ gas at 1000 K and 1 bar", "solid B₂O₃ from the Materials Project"]}, "unpaired_electrons": {"+3": 0, "+2": 1, "0": 1, "-1": 0}, "capture_of_a_carrier": {"charge_before": 0, "captures": "electron", "zero_phonon_line_eV": 1.26, "relaxation_energy_eV": 0.79, "mean_phonon_energy_meV": 64, "huang_rhys_factor": 12.4, "classical_barrier_to_nonradiative_capture_eV": 0.07, "emission_peak_if_radiative_eV": null, "emission_width_at_300_K_eV": null}}, "structure": {"cell": {"a": 4.76, "c": 3.201}, "sites": [["Sn", "2a", 0, 0, 0], ["O", "4f", 0.3059, 0.3059, 0]], "relaxed_in": "r²SCAN", "starting_structure": "a measured one from the Crystallography Open Database"}, "ground_state": {"method": "r²SCAN", "program": "our DFT code", "energy_above_hull_meV_per_atom": 0, "magnetic_order": "none"}, "notes_on_the_results": {"notes": ["Aligned by the mean electrostatic potential, HSE06's valence-band top lies 0.90 eV below r²SCAN's, and its conduction-band bottom 0.15 eV above r²SCAN's, whose gap is 1.80 eV with the supercell's settings. These values leave out spin–orbit coupling, which hardly changes the ground state's gap. Unless it is said below, a deep level stays put while those edges move, so its depth changes by that edge's shift.", "With r²SCAN, VASP also relaxed the states that are stable or nearly so in a larger supercell, of 144 atoms whose images lie 13.5 Å apart, and corrected them likewise. That changed their energies by +0.15 eV at +3, +0.03 eV at +2, +0.06 eV at +1, −0.09 eV at 0, +0.06 eV at 0 with the hole trapped, −0.09 eV at 0 with the hole trapped in another way and −0.06 eV at −1. The results include those changes, while the structures, the relaxation that follows a capture and any other state's energy are the first cell's. Counting from the valence-band top, the first cell alone gave (+3/+2) at 0.52 eV; (+2/0) unsettled at 1.11 eV; (0/−1) at 1.58 eV. A still larger cell might move (+3/+2) by up to as much again, either way.", "The level (+2/0) isn't settled, since if the localised hole comes out too deep, it comes out too near the valence band. The crossing (+2/−1) doesn't depend on that, and lies 1.23 eV above the valence-band top. At the level (0/−1) the hole is localised on a single O (one with 2 Sn neighbours). Its energy is taken from the orbital that it empties, in the distorted cell with that orbital filled, since r²SCAN would spread it out, and moves with the valence-band top from r²SCAN to HSE06.", "At a charge of −1, it has 3 O at 1.41 Å, where Sn had 6 O at 2.06 Å (of which 3 O are now 2.85 to 2.95 Å away), and lies 1.1 Å off the site. At a charge of +2, with one unpaired electron and 73% of the atoms' spin on two O, it has 4 O at 1.47 to 1.58 Å, where Sn had 6 O at 2.06 Å (of which 2 O are now 2.49 to 2.73 Å away), and lies 0.8 Å off the site, and one O atom has moved 1.6 Å towards the defect's site, and two O have formed a bond of 1.38 Å. At a charge of +3, it has 4 O at 1.42 to 1.76 Å, where Sn had 6 O at 2.06 Å (of which 2 O are now 2.59 to 2.62 Å away), and lies 0.9 Å off the site, and one O atom has moved 1.7 Å towards the defect's site, and two O have formed a bond of 1.39 Å. At a charge of 0 the defect has the localised hole. 80% of its orbital is on one O. The O's 2 bonds to Sn, of 1.97 Å, lengthen by 0.11 Å.", "At a charge of 0 the defect can capture an electron from the conduction-band bottom, which frees 1.26 eV. The atoms then move, by 1.7 amu^½ Å in mass-weighted distance, and give 0.79 eV to phonons, so the emission peaks at 0.46 eV. Of that relaxation, 0.28 eV is the correction for the cell's size, mostly for the ions' polarisation beyond it. The motion and its forces are only those within the cell. By the forces that set off that motion, the phonons' mean energy is 64 meV, and so the Huang–Rhys factor is 12. That makes the band 0.53 eV wide at half its height in the cold, and 0.58 eV at 300 K. The two states' parabolas cross 0.07 eV up, which is the classical barrier to capture without light. Any error in HSE06's gap passes into these energies. Stiff modes rule the phonons' mean energy, so the Huang–Rhys factor is a lower bound. By these energies so much of what the capture frees goes to phonons that it would hardly give light, so its peak and width are only for information. In our tests in GaN, this method's emission peaks were 0.15 to 0.9 eV too low.", "By this method a hole also traps itself in the perfect crystal, by 0.19 eV, so no more than the rest of its depth binds it to the defect.", "These numbers aren't settled, and are only for information. Counted from the valence-band top, the runs put the level (+2/0) at 1.06 eV.", "The level (+3/+2) lies inside r²SCAN's own valence band, and would leave the gap if it moved with that edge to HSE06's. This B has no valence electron left to give once the defect's charge is −1, so at +3 the further holes are on the host's atoms. Only the nearest neighbours are listed, so longer bonds may be left out. HSE06 often makes so wide a gap too narrow, by a few tenths of an eV or, in the widest, by over 2 eV, so levels may lie further from one edge or both than is given, and one just inside the true gap may be missed. The edges' error also passes into the formation energies of charged states, and of those with a shallow or localised carrier.", "The functionals r²SCAN, HSE06 and DD-RSH-CAM agree that this defect can turn positive (a donor level) or negative (an acceptor level), and that it is stable at a charge of +3, +2, 0 and −1. A level counts here however deep it is, and needn't dope the crystal. Of the levels that can be compared, (+3/+2) differs most: r²SCAN, HSE06 and DD-RSH-CAM put it 14%, 22% and 38% of the way up their gaps, and differ by 24% of the gap. Levels that aren't settled in r²SCAN are left out of this comparison, and the functionals may differ more on those. These results aren't independent: each hybrid starts from r²SCAN's structures and spins and tries no other charge, and r²SCAN takes HSE06's band edges.", "Across a series of dopants on Sn's site in this crystal, r²SCAN, HSE06 and DD-RSH-CAM only partly agree on the trend of the levels that all three give as values. Among 12 dopants, 15 pairs of those levels have the same charges and lie at least 5% of the gap apart in some functional, and all three put 10 of these pairs in the same order. That leaves out any level that one of them doesn't settle, on which they may agree less. On whether a dopant can turn positive, negative, both or neither anywhere in the gap, they agree for 8 of the 12 whose stable charges all three give."]}, "run_times": {"this_property": ["Our DFT code, r²SCAN single point (6 atoms, 175 k-points): 2 s on 4 vCPUs (AMD EPYC).", "Our DFT code, HSE06 single point (6 atoms, 175 k-points): 9 s on 16 vCPUs (AMD EPYC).", "Our DFT code, r²SCAN single point with band energies (6 atoms, 250 k-points, bands at 4 k-points): 5 s on 4 vCPUs (AMD EPYC).", "Our DFT code, r²SCAN DFPT Γ-point phonons, permittivity and Born charges with their ground state (6 atoms, 192 k-points, further k-points of its own for the field's response): 4 s on one H100 GPU.", "pydefect, finite-size charge corrections, 40 runs: 2 to 5 s each on 4 vCPUs (AMD EPYC), summing to 2.0 min.", "Its runs, timed or not, include those on the perfect crystal, and any on an element, but not those behind its hull of competing phases."]}}